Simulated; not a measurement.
{"formula": "Ag13Sb2", "space_group": "P-1", "property": "plasma frequency and Fermi velocity", "method": {"name": "r²SCAN", "program": "The DFT code and BoltzTraP2 26.3.1", "known_error": "In our tests on 28 metals, its plasma frequencies missed the measured ones by 13% in the median and were mostly too high, most of all in the magnets Fe and FeSn, at 1.7 and 2.6 times the measured."}, "notes": ["BoltzTraP2 interpolated the bands from 3151 irreducible k-points. The sums over the Fermi surface are at 300 K, without spin–orbit coupling. The plasma frequency is Drude's, unscreened. All electrons are taken to have one mean free path λ, which isn't calculated. Correlations that make electrons heavier are left out."], "structure": {"cell": {"a": 5.054, "b": 7.297, "c": 7.937, "alpha": 71.88, "beta": 83.63, "gamma": 90.99}, "sites": [["Ag", "1a", 0, 0, 0], ["Ag", "2i", 0.0708, 0.1366, 0.6003], ["Ag", "2i", 0.1975, 0.3923, 0.7905], ["Ag", "2i", 0.2706, 0.5381, 0.4028], ["Ag", "2i", 0.3417, 0.6723, 0.006], ["Ag", "2i", 0.4035, 0.7993, 0.595], ["Ag", "2i", 0.4641, 0.9279, 0.2026], ["Sb", "2i", 0.1289, 0.2659, 0.201]], "relaxed_in": "r²SCAN", "starting_structure": "a calculated one from the Alexandria database"}, "values": {"plasma_frequency_eV": 4.87, "rms_fermi_velocity_1e5_m_per_s": 7.86, "resistivity_times_mean_free_path_1e-16_ohm_m2": 17.4, "lowest_plasma_frequency_eV": 4.22, "highest_plasma_frequency_eV": 5.32, "resistivity_times_mean_free_path_along_best_axis_1e-16_ohm_m2": 14.6, "resistivity_times_mean_free_path_along_worst_axis_1e-16_ohm_m2": 21.7}, "ground_state": {"method": "r²SCAN", "program": "dft", "energy_above_hull_meV_per_atom": 34, "magnetic_order": "none"}, "notes_on_the_results": {"notes": ["The plasma frequency is 5.32 eV at 22° from a, 5.00 at 16° from [110] and 4.22 at 12° from the normal to the ab plane, with a root mean square of 4.87. On their own k-mesh, these sums have 0.27 states per eV and atom at the Fermi level.", "The resistivity times λ is 14.6 × 10⁻¹⁶ Ω m² at 17° from the normal to the bc plane, 17.1 at 20° from [110] and 21.7 at 14° from the normal to the ab plane, with a harmonic mean of 17.4."]}, "run_times": {"this_property": ["r²SCAN single point with band energies, 12 runs (15 atoms, 160 k-points): from 48 s (bands at 152 k-points) to 1.8 min (bands at 630 k-points) on 16 vCPUs (Intel Xeon), summing to 16 min.", "BoltzTraP2, band interpolation and Boltzmann transport, 4 runs (15 atoms, 6 bands): from 6 s (152 irreducible k-points) to 54 s (3,151 irreducible k-points) on 4 vCPUs (AMD EPYC), summing to 79 s.", "Together these used 4.5 vCPU-hours."]}}